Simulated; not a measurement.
{"formula": "Mg2SiO4", "space_group": "Pnma", "property": "relaxed structure and formation energy", "method": {"name": "r²SCAN", "program": "our DFT code", "known_error": "On oxides and halides in our tests, it missed measured formation enthalpies by 0.07 eV per atom and volumes by 1% on average. Its competing phases and elements may have used one too. Put on one zero, their energies agreed within 0.13 meV per atom in nine of ten, but about one magnetic run in fifty ended in another state."}, "notes": ["A learned potential took the relaxation's first steps, and DFT finished it. No distortion of lower symmetry was looked for, except any that an order of spins or orbitals brings, so the crystal may be unstable against one.", "The hull is built from a list of measured and predicted phases of these elements, in the same method. Most of those were relaxed by a learned potential and then loosely by DFT, which in a few left the potential's cell as it was.", "A label such as Mg1 counts that element's sites, in the structure's order.", "The formation energy is relative to hcp Mg, diamond Si and O₂ molecules.", "The gap in r²SCAN is typically 20 to 30% too narrow, by our tests."], "values": {"formation_energy_eV_per_atom": -3.079, "energy_above_hull_meV_per_atom": 0, "cohesive_energy_eV_per_atom": 5.86, "band_gap_eV": 5.66, "gap_is_direct": true, "least_direct_gap_eV": 5.66, "density_g_per_cm3": 3.23, "volume_Å3_per_atom": 10.33, "magnetic_order": "none", "dimensions_of_bonding": 3, "is_polar": false, "nearest_neighbours_Å": {"Si–O": 1.62, "Mg–O": 2.05}, "neighbours": {"Mg1": "6 O (2 at 2.07, 2 at 2.08 and 2 at 2.13 Å) [MgO₆ octahedron, angles 75 to 105°]", "Mg2": "6 O at 2.05 to 2.21 Å [MgO₆ octahedron, angles 72 to 110°]", "Si": "4 O (1 at 1.62, 2 at 1.64 and 1 at 1.66 Å) [SiO₄ tetrahedron, angles 102 to 116°]", "O1": "1 Si at 1.66 Å and 3 Mg (1 at 2.05 and 2 at 2.07 Å)", "O2": "1 Si at 1.62 Å and 3 Mg (2 at 2.08 and 1 at 2.17 Å)", "O3": "1 Si at 1.64 Å and 3 Mg (1 at 2.07, 1 at 2.13 and 1 at 2.21 Å)"}, "shortest_distances_of_other_pairs_Å": {"Mg–Si": 2.69, "Mg–Mg": 2.99, "Si–Si": 3.62}, "lowest_mixture_of_other_formulas": [{"formula": "Mg14Si5O24", "space_group": "Pbam", "share_of_atoms": 0.682, "formation_energy_eV_per_atom": -3.043}, {"formula": "MgSiO3", "space_group": "P2_1/c", "share_of_atoms": 0.318, "formation_energy_eV_per_atom": -3.069, "structure_is_from": "the Materials Project"}], "energy_above_that_mixture_meV_per_atom": -28}, "measured": ["Measured at an unlisted temperature: a = 10.201 Å, b = 5.983 Å and c = 4.755 Å (Yamazaki and Toraya, Journal of Applied Crystallography, 1999; COD 9014297). The relaxed volume is 0.4% smaller. In the measured cell, the relaxed fractional coordinates put every atom within 0.01 Å of its measured place.", "The measured enthalpy of formation is −3.223 eV per atom, at room temperature, taken here to be of the form with space group Pnma (quoted by Friedrich et al., arXiv:1811.08952, 2018).", "The measured optical gap is about 8.4 eV, the first excitonic transition, at an unstated temperature, by optical absorption and reflectivity, on a synthetic sample, taken here to be of the form with space group Pnma (Shankland, Science, 1968).", "The measured bulk modulus is 128.8 GPa, at room temperature, from the elastic constants, on a single crystal (quoted by Lin and Chen, European Journal of Mineralogy, 2011).", "The measured isotropic shear modulus is 81.7 GPa, at room temperature, from the elastic constants, on a single crystal (quoted by Lin and Chen, European Journal of Mineralogy, 2011).", "The measured isotropic Young's modulus is 198 GPa, at 296 K, from bulk modulus and Poisson's ratio (assessed by Sekanina and Chodas, arXiv:1205.5839, 2012).", "The measured isotropic Poisson's ratio is 0.242, at 296 K (quoted by Sekanina and Chodas, arXiv:1205.5839, 2012).", "The measured hardness is about 9.5 GPa, a Vickers hardness, for large grains and deep indentations, by indentation (Koizumi et al., in a conference abstract, 2019).", "The measured longitudinal speed of sound is 8.59 km/s, at room temperature, from the elastic moduli and density (assessed by Schmitt, Treatise on Geophysics, 2015).", "The measured transverse speed of sound is 5.02 km/s, at room temperature, from the shear modulus and density (assessed by Schmitt, Treatise on Geophysics, 2015).", "The measured Debye temperature is 758 K, from the elastic constants, on a single crystal (assessed by Robie, USGS Open-File Report 88-663, 1988).", "The measured melting point is 2163 K (quoted by Kracek, Geological Survey Bulletin 1144-D, 1963).", "The measured heat capacity is 16.94 J/(K·mol of atoms), at 298 K (assessed by Robie and Hemingway, U.S. Geological Survey Bulletin 2131, 1995).", "The measured standard entropy is 13.44 J/(K·mol of atoms), at 298 K (assessed by Robie and Hemingway, U.S. Geological Survey Bulletin 2131, 1995).", "The measured linear thermal expansion is 8.87 × 10⁻⁶/K, at 298 K, by x-ray powder diffraction (assessed by Hovis and Tribaudino, European Journal of Mineralogy, 2025).", "The measured Grüneisen parameter is 1.29, at room temperature, from expansivity, bulk modulus, heat capacity (assessed by Chopelas, American Mineralogist, 2000).", "The measured highest infrared-active phonon that isn't an LO mode is 987 cm⁻¹, by infrared reflectivity, on a single crystal (quoted by Méheut et al., arXiv:2609.03486, 2026).", "The measured quadrupole coupling of its Mg atoms is 4.996 MHz, for ²⁵Mg, the larger of two sites' couplings, by nuclear magnetic resonance, on a single crystal (quoted by MacKenzie and Meinhold, American Mineralogist, 1994).", "The measured elastic constants include C₁₁ = 199.8 GPa, C₁₂ = 73.8 GPa, C₁₃ = 63.9 GPa, C₃₃ = 328.4 GPa, C₄₄ = 81.2 GPa and C₆₆ = 65.2 GPa, at 300 K, on a single crystal (quoted by da Silva et al., Geophysical Research Letters, 1997). In this crystal's measurements the axes have been renamed where needed, so that they should be the calculated cell's. The papers may name them otherwise.", "A measured enthalpy of formation is usually for about 298 K, and from the elements in their standard states. It includes zero-point motion and the heat that the compound and its elements take up from 0 K, which a calculated formation energy leaves out.", "Measured: band gap 8.8 eV (forsterite).", "Measured: band gap 7.8 eV (forsterite).", "Measured: band gap 8.7 eV (forsterite, 300 K, normal-incidence specular reflectance).", "Measured: band gap 8.8 eV (forsterite, 298 K, approximate value).", "Measured: density 3.224 g/cm³ (olivine, single crystal, 298 K, bulk density of crystal).", "Measured: density 3.224 g/cm³ (forsterite, single crystal, 298 K).", "Measured: density 3.217 g/cm³ (olivine).", "Measured: formation enthalpy -2175.7 kJ/mol (olivine, 298.15 K).", "Measured: formation enthalpy -3.2189 eV/atom (298 K).", "Measured: formation enthalpy -2175.7 kJ/mol (forsterite, 298 K).", "Measured: volume 10.34 Å³/atom (diffraction).", "Measured: volume 10.36 Å³/atom (295 K, diffraction)."], "structure": {"cell": {"a": 10.184, "b": 5.974, "c": 4.752}, "sites": [["Mg", "4a", 0, 0, 0], ["Mg", "4c", 0.2232, 0.25, 0.4913], ["Si", "4c", 0.4062, 0.25, 0.9259], ["O", "4c", 0.0535, 0.25, 0.7221], ["O", "4c", 0.4085, 0.25, 0.2659], ["O", "8d", 0.163, 0.5326, 0.2764]], "relaxed_in": "r²SCAN", "before_relaxation": {"source": "a measured one from the Crystallography Open Database", "space_group": "Pnma", "cell": {"a": 10.201, "b": 5.983, "c": 4.755}, "sites": [["Mg", "4a", 0, 0, 0], ["Mg", "4c", 0.2227, 0.25, 0.4915], ["Si", "4c", 0.406, 0.25, 0.9264], ["O", "4c", 0.0531, 0.25, 0.7211], ["O", "4c", 0.4084, 0.25, 0.2653], ["O", "8d", 0.1627, 0.5332, 0.2778]]}}, "notes_on_the_results": {"notes": ["Through its 6 O, Mg1 shares edges with 4 Mg and 2 Si, and corners with 4 Mg (Mg–O–Mg 118 to 124°) and 2 Si. Through its 6 O, Mg2 shares edges with 2 Mg and 1 Si, and corners with 8 Mg (Mg–O–Mg 118 to 129°) and 4 Si. Through its 4 O, Si shares edges with 3 Mg, and corners with 6 Mg.", "Only estimates put some other structures of this formula higher, so one may still be lower. They rest partly on a stored DFT result in ABINIT's r²SCAN, shifted by a fit to the scale of our DFT code's r²SCAN, and partly on structures that a learned potential relaxed, and DFT didn't. The nearest are in space groups Imma, Fd-3m and I-42d, and are estimated to lie about 40, 55 and 60 meV per atom higher.", "The relaxed crystal is itself among the listed phases, one from the Materials Project, and the Materials Project or the COD lists a sample in its space group.", "No moments survive from a start with parallel spins.", "The band gap is direct, at Γ."]}, "run_times": {"relaxation_and_ground_state": ["Our DFT code, r²SCAN single point (28 atoms, 36 k-points, spin-polarised): 19 s on 4 vCPUs (Intel Xeon).", "Our DFT code, r²SCAN single point (28 atoms, 140 k-points): 19 s on 16 vCPUs (Intel Xeon).", "Our DFT code, r²SCAN relaxation (28 atoms, 36 k-points, 4 steps): 8 s on 16 vCPUs (Intel Xeon).", "Our DFT code, r²SCAN single point with band energies (28 atoms, 36 k-points, bands at 72 k-points): 48 s on 16 vCPUs (Intel Xeon).", "Our DFT code, r²SCAN single point with band energies (28 atoms, 36 k-points, bands at 4 k-points): 12 s on 4 vCPUs (Intel Xeon).", "Together these used 22 vCPU-minutes."]}}